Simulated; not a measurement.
{"formula": "Li6MgH8", "space_group": "Fm-3m", "property": "electric field gradients and quadrupole couplings", "method": {"name": "r²SCAN", "program": "dft", "known_error": "In our tests on 74 crystals, 83 quadrupole couplings of various elements lay typically 10% from the measured ones, and within 25% four times in five, though small ones can be far off."}, "notes": ["The gradients are for atoms at rest. Vzz is the tensor's principal value of largest size. A coupling is the size of eQVzz/h, for the isotope's tabulated quadrupole moment Q (Stone, IAEA, INDC(NDS)-0833, 2021). A site's number counts its element's sites in the structure's order.", "Our tests had no ²H.", "The remaining notes are on the crystal's structure and ground state.", "The gap in r²SCAN is typically 20 to 30% too narrow, by our tests."], "values": {"sites": {"Li": {"Vzz_1e21_V_per_m2": 0.0}, "Mg": {"Vzz_1e21_V_per_m2": 0.0}, "H1": {"Vzz_1e21_V_per_m2": 0.0}, "H2": {"Vzz_1e21_V_per_m2": 0.099, "asymmetry": 0.0, "isotope": "2H", "quadrupole_coupling_size_MHz": 0.0069, "highest_NQR_line_MHz": 0.0051}}}, "structure": {"cell": {"a": 8.149}, "sites": [["Li", "24d", 0, 0.25, 0.25], ["Mg", "4a", 0, 0, 0], ["H", "8c", 0.25, 0.25, 0.25], ["H", "24e", 0.2357, 0, 0]], "relaxed_in": "r²SCAN", "starting_structure": "a calculated one, made by putting other elements into a structure from the Materials Project or the Crystallography Open Database and relaxing it with the learned potential PET-OMat"}, "ground_state": {"method": "r²SCAN", "program": "dft", "energy_above_hull_meV_per_atom": 20, "magnetic_order": "none"}, "notes_on_the_results": {"notes": ["At Li, Vzz is under 0.005 in size, and is counted as zero."]}, "run_times": {"this_property": ["r²SCAN single point with electric field gradients (15 atoms, 7×7×7 k-mesh): 3 s on 4 vCPUs (Intel Xeon)."]}}